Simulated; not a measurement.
{"material": "amorphous SiO₂/largely crystalline HfO₂ with an oxide layer of 75% Be and 25% Ge", "family": "dipole layers between amorphous silica and largely crystalline hafnia", "design": {"dopant": "Be", "codopant": "Ge", "share": 25}, "added_cations_1e14_per_cm2": {"Be": 5.44, "Ge": 1.81}, "method": "Learned potentials made this structure. NEP89 quenched the two films, and PET-MAD relaxed them, and then, with every mass set to 25 u, melted the middle of the stack at 5000 K, held it at 3200 K for 4.5 ps, cooled it to 1400 K in 9 ps and then to 100 K, and relaxed it. r²SCAN at 500 eV (PAW, Γ point, dipole correction) then relaxed it for up to 12 steps, towards 0.12 eV/Å. Atoms tagged 0 stayed where the potentials put them, and those tagged 2 moved as one body. The undoped stacks' and crystalline oxides' values were calculated beforehand in the DFT code, with the same PAW files. A threshold shift is the vacuum step of a blank, which is the same stack with a layer of HfO₂, less this stack's.", "check_against_measurements": "This method missed its check: for six elements, differences between mean shifts were 0.32 V off, where 0.25 was allowed and predicting no change gives 0.44. That supports a large change's direction, and not its size. The other quantities are unchecked. No measured shift was compared for Be. No measured shift was compared for Ge.", "limits": "There is no silicon channel, gate metal or fixed charge, and the layer was put at the interface by hand. The potentials have no explicit long-range electrostatics. PET-MAD's energies favour large dipoles more than r²SCAN's do, so it probably exaggerates differences between layers. The slab's free faces can set its gap. The melt's height is fixed by an assumed volume for each oxide, which the added thickness mostly repeats.", "note": "This is one small glass. Its step scatters from glass to glass by 0.6 to 1.2 V, depending on the layer, so only the mean of many is a prediction. A state's shares are as the DFT code divides it among the atoms, and another division would give other shares.", "zero_of_the_shifts": "The blank only adds HfO₂ to HfO₂, which should shift nothing, yet its vacuum step lies 0.26 ± 0.05 V from that of the stack with no layer, for an unknown cause. So the zero of these shifts is unsure by about that much, and those from the blank were mostly more negative than the measured ones.", "threshold_shift_of_all_cells_V": {"mean": 0.095, "standard_error": 0.079, "cells": 124, "mean_from_the_stack_with_no_layer": 0.355}, "r2SCAN": {"vacuum_step_hafnia_less_silica_eV": -1.808, "slab_gap_eV": 4.343, "highest_filled_state_shares": {"Si": 0.0, "O": 0.94, "Hf": 0.05, "Ge": 0.0, "Be": 0.0}, "lowest_empty_state_shares": {"Si": 0.0, "O": 0.39, "Hf": 0.6, "Ge": 0.0, "Be": 0.0}, "threshold_shift_V": -0.333, "largest_force_left_eV_per_angstrom": 0.092, "dopants": {"Be": {"effective_coordination_number": 3.18, "oxygen_bond_angstrom": 1.575, "share_of_its_oxygens_on_Si": 0.53, "share_of_its_oxygens_on_Hf": 0.59}, "Ge": {"effective_coordination_number": 3.93, "oxygen_bond_angstrom": 1.748, "share_of_its_oxygens_on_Si": 0.62, "share_of_its_oxygens_on_Hf": 0.25}}, "Si_O_Si_bridges": 39, "oxygens_on_one_Si": 18, "O_O_bonds": 0}, "structure_from_the_learned_potentials": {"cell_angstrom": [10.5, 10.5, 28.0], "elements": "Si Si O O O Si O Si Si O O Si O O Si O O O O O O Si O O Si Si Si Si O O O Si O O O O Si O Si O O O O O Si O O O Si O O Si O Si O O Si O O O Si O Si O O O O O Si O Si O Hf O Hf O O O O O O O O O Hf Hf Hf Hf O O O O O O O Hf Hf Hf O O O O O Hf Hf O O O O Hf O Hf O O O Hf O Hf Hf O Hf O O Hf O O O O Hf Hf Hf O Hf O O O O O Hf O Hf O O O Ge Be O O O Be O Ge Be O Be O Be O O Be O O", "tags": "110100111011100001001011010000100110001000000011011111000101111100111011111111111121212121222112112221222221222212122122121212212121112121111222111111111111111111", "positions_angstrom": [[5.372, 0.009, 16.381], [5.752, 7.579, 9.467], [6.332, 1.3, 5.175], [3.204, 5.321, 12.701], [5.314, 8.679, 8.383], [4.929, 1.329, 6.029], [9.592, 1.522, 15.199], [8.023, 3.552, 10.496], [1.189, 0.566, 12.48], [9.841, 3.925, 6.902], [9.488, 3.153, 11.025], [8.82, 10.023, 13.137], [1.646, 3.477, 11.351], [1.359, 10.039, 5.422], [8.41, 9.022, 7.369], [3.289, 8.158, 5.602], [5.456, 6.79, 6.398], [5.807, 6.204, 12.652], [3.045, 9.826, 7.615], [9.927, 9.384, 6.94], [4.535, 6.675, 9.987], [8.284, 3.799, 7.364], [4.147, 1.866, 11.113], [1.62, 1.598, 13.623], [10.483, 0.13, 6.067], [0.162, 5.625, 13.562], [7.74, 1.018, 5.95], [6.879, 6.454, 7.093], [4.402, 2.863, 6.109], [0.426, 1.409, 6.937], [0.617, 1.166, 11.072], [3.821, 6.833, 6.381], [3.861, 0.31, 5.339], [5.138, 10.416, 12.573], [10.459, 4.119, 14.064], [8.003, 7.577, 6.764], [0.567, 2.962, 7.328], [3.082, 6.84, 7.859], [0.474, 2.694, 10.545], [7.867, 2.301, 6.936], [8.279, 9.181, 8.961], [9.19, 0.723, 5.196], [6.716, 6.516, 8.712], [3.444, 5.372, 5.755], [4.472, 10.071, 8.388], [1.948, 3.514, 6.754], [7.638, 4.912, 11.344], [4.202, 10.173, 9.976], [2.856, 9.693, 5.984], [5.085, 4.304, 10.99], [6.862, 2.432, 10.694], [3.503, 5.827, 9.052], [6.565, 8.234, 10.673], [5.416, 2.819, 11.404], [8.104, 3.951, 8.956], [0.556, 2.949, 8.946], [3.469, 4.04, 6.704], [10.464, 10.198, 13.205], [7.447, 10.14, 6.731], [9.072, 6.171, 13.283], [4.554, 5.837, 13.524], [2.555, 10.282, 12.031], [2.082, 5.021, 11.557], [0.733, 5.771, 12.07], [3.98, 4.497, 8.209], [5.157, 0.792, 7.562], [2.302, 5.558, 10.061], [8.578, 9.401, 11.69], [3.99, 0.284, 11.453], [7.414, 4.981, 6.668], [8.178, 8.463, 10.448], [8.961, 7.094, 10.635], [5.741, 4.076, 16.409], [7.65, 4.309, 15.275], [7.5, 1.519, 18.665], [4.317, 5.436, 17.179], [4.531, 2.684, 17.03], [6.99, 5.224, 17.662], [5.779, 7.539, 19.107], [2.322, 3.855, 15.496], [9.345, 8.027, 19.175], [9.312, 2.521, 19.143], [2.334, 9.601, 22.816], [3.577, 7.915, 16.875], [2.331, 2.916, 21.291], [8.917, 4.17, 17.131], [5.831, 8.165, 21.296], [7.628, 6.795, 18.644], [4.082, 6.762, 20.81], [6.055, 0.287, 17.836], [9.333, 9.597, 22.821], [7.581, 9.284, 21.004], [2.331, 1.54, 22.763], [1.319, 6.254, 16.969], [5.694, 9.034, 15.762], [4.084, 0.251, 22.388], [9.78, 10.306, 15.981], [0.768, 6.229, 18.866], [2.332, 6.791, 22.766], [0.582, 9.284, 21.001], [0.585, 6.763, 20.809], [9.406, 6.06, 16.021], [0.582, 4.034, 20.998], [5.832, 2.917, 21.291], [7.583, 0.25, 22.389], [2.329, 4.349, 22.817], [7.58, 6.764, 20.81], [3.966, 7.048, 14.504], [4.081, 1.513, 20.807], [7.582, 5.5, 22.389], [0.584, 1.512, 20.805], [9.332, 2.916, 21.29], [9.395, 5.398, 18.682], [5.833, 4.345, 22.82], [3.797, 0.111, 16.802], [4.081, 5.5, 22.392], [7.583, 1.512, 20.806], [2.192, 9.406, 17.406], [0.583, 5.5, 22.388], [9.332, 6.787, 22.764], [0.724, 1.749, 18.547], [4.082, 4.035, 21.003], [5.804, 2.484, 19.272], [9.332, 8.166, 21.295], [2.189, 7.995, 19.033], [4.085, 9.287, 20.999], [9.332, 1.536, 22.759], [5.737, 2.64, 13.008], [2.333, 8.167, 21.294], [4.02, 1.596, 18.564], [0.583, 0.251, 22.387], [0.488, 8.624, 16.412], [3.893, 6.727, 18.662], [2.452, 5.412, 19.228], [5.831, 9.594, 22.825], [2.274, 0.241, 18.876], [9.333, 4.347, 22.818], [2.366, 2.73, 19.084], [0.798, 2.645, 15.077], [7.458, 2.753, 17.155], [2.818, 5.65, 15.731], [5.833, 1.535, 22.758], [7.583, 4.035, 21.001], [5.829, 6.786, 22.766], [8.098, 5.924, 14.807], [4.557, 7.955, 15.632], [0.183, 3.191, 17.096], [1.04, 6.537, 14.57], [5.88, 1.028, 15.224], [0.32, 6.997, 15.954], [8.506, 9.286, 14.616], [6.164, 1.031, 13.499], [7.214, 8.387, 15.701], [6.861, 7.044, 15.048], [6.105, 5.291, 11.508], [7.85, 0.825, 13.156], [8.636, 6.086, 11.672], [7.886, 8.274, 17.184], [4.786, 4.739, 14.724], [8.819, 9.032, 18.143], [1.036, 0.659, 16.742], [9.018, 0.053, 17.874]]}, "structure_after_r2SCAN": {"cell_angstrom": [10.5, 10.5, 28.0], "elements": "Si Si O O O Si O Si Si O O Si O O Si O O O O O O Si O O Si Si Si Si O O O Si O O O O Si O Si O O O O O Si O O O Si O O Si O Si O O Si O O O Si O Si O O O O O Si O Si O Hf O Hf O O O O O O O O O Hf Hf Hf Hf O O O O O O O Hf Hf Hf O O O O O Hf Hf O O O O Hf O Hf O O O Hf O Hf Hf O Hf O O Hf O O O O Hf Hf Hf O Hf O O O O O Hf O Hf O O O Ge Be O O O Be O Ge Be O Be O Be O O Be O O", "tags": "110100111011100001001011010000100110001000000011011111000101111100111011111111111121212121222112112221222221222212122122121212212121112121111222111111111111111111", "positions_angstrom": [[5.197, 0.267, 16.322], [5.748, 7.579, 9.462], [6.332, 1.3, 5.175], [3.044, 5.522, 12.655], [5.314, 8.679, 8.383], [4.929, 1.329, 6.029], [9.355, 1.768, 15.063], [7.927, 3.582, 10.488], [1.1, 0.672, 12.5], [9.841, 3.925, 6.902], [9.395, 3.197, 11.027], [8.702, 10.154, 13.064], [1.525, 3.586, 11.371], [1.359, 10.039, 5.422], [8.41, 9.022, 7.369], [3.289, 8.158, 5.602], [5.456, 6.79, 6.398], [5.695, 6.286, 12.604], [3.045, 9.826, 7.615], [9.927, 9.384, 6.94], [4.522, 6.688, 9.98], [8.284, 3.799, 7.364], [4.018, 1.918, 11.063], [1.498, 1.727, 13.634], [10.483, 0.13, 6.067], [-0.015, 5.809, 13.465], [7.74, 1.018, 5.95], [6.879, 6.454, 7.093], [4.402, 2.863, 6.109], [0.426, 1.409, 6.937], [0.539, 1.246, 11.086], [3.821, 6.833, 6.381], [3.861, 0.31, 5.339], [5.027, 10.521, 12.582], [10.279, 4.319, 14.0], [8.003, 7.577, 6.764], [0.567, 2.962, 7.328], [3.082, 6.84, 7.859], [0.391, 2.764, 10.544], [7.867, 2.301, 6.936], [8.279, 9.181, 8.961], [9.19, 0.723, 5.196], [6.716, 6.516, 8.712], [3.444, 5.372, 5.755], [4.472, 10.071, 8.388], [1.948, 3.514, 6.754], [7.508, 4.954, 11.305], [4.168, 10.193, 9.978], [2.856, 9.693, 5.984], [4.934, 4.373, 10.945], [6.727, 2.497, 10.637], [3.494, 5.828, 9.05], [6.552, 8.238, 10.674], [5.277, 2.889, 11.338], [8.104, 3.951, 8.956], [0.556, 2.949, 8.946], [3.469, 4.04, 6.704], [10.342, 10.341, 13.231], [7.447, 10.14, 6.731], [8.9, 6.349, 13.183], [4.4, 6.04, 13.46], [2.457, 10.368, 12.05], [1.945, 5.14, 11.512], [0.58, 5.894, 11.978], [3.98, 4.497, 8.209], [5.157, 0.792, 7.562], [2.242, 5.606, 10.011], [8.578, 9.425, 11.66], [3.893, 0.34, 11.433], [7.414, 4.981, 6.668], [8.16, 8.477, 10.43], [8.931, 7.102, 10.571], [5.523, 4.386, 16.361], [7.432, 4.606, 15.21], [7.248, 1.859, 18.582], [4.068, 5.74, 17.098], [4.293, 2.979, 16.928], [6.755, 5.579, 17.578], [5.512, 7.87, 19.004], [2.081, 4.105, 15.452], [9.083, 8.396, 19.095], [9.042, 2.893, 19.052], [2.054, 9.951, 22.718], [3.338, 8.233, 16.751], [2.052, 3.266, 21.193], [8.682, 4.501, 17.061], [5.551, 8.515, 21.199], [7.375, 7.158, 18.54], [3.802, 7.112, 20.713], [5.893, 0.562, 17.763], [9.053, 9.947, 22.723], [7.302, 9.634, 20.906], [2.051, 1.89, 22.665], [1.119, 6.544, 16.863], [5.481, 9.29, 15.688], [3.804, 0.601, 22.29], [9.555, 10.586, 15.889], [0.517, 6.618, 18.752], [2.052, 7.141, 22.668], [0.302, 9.634, 20.903], [0.305, 7.113, 20.712], [9.208, 6.362, 15.916], [0.302, 4.384, 20.9], [5.552, 3.267, 21.193], [7.303, 0.6, 22.291], [2.05, 4.699, 22.72], [7.301, 7.114, 20.712], [3.82, 7.286, 14.401], [3.801, 1.863, 20.709], [7.303, 5.85, 22.292], [0.305, 1.862, 20.707], [9.052, 3.266, 21.193], [9.147, 5.775, 18.58], [5.554, 4.695, 22.722], [3.622, 0.416, 16.738], [3.802, 5.85, 22.294], [7.304, 1.862, 20.708], [1.974, 9.734, 17.276], [0.303, 5.85, 22.291], [9.053, 7.137, 22.666], [0.437, 2.054, 18.447], [3.803, 4.385, 20.905], [5.531, 2.812, 19.172], [9.052, 8.516, 21.197], [1.93, 8.346, 18.915], [3.806, 9.637, 20.902], [9.052, 1.886, 22.662], [5.604, 2.767, 12.943], [2.054, 8.517, 21.196], [3.744, 1.938, 18.458], [0.303, 0.601, 22.289], [0.294, 8.906, 16.294], [3.629, 7.057, 18.549], [2.174, 5.774, 19.159], [5.552, 9.944, 22.727], [1.994, 0.557, 18.761], [9.053, 4.697, 22.72], [2.076, 3.051, 18.969], [0.612, 2.837, 15.018], [7.203, 3.092, 17.088], [2.585, 5.897, 15.609], [5.554, 1.885, 22.66], [7.303, 4.385, 20.903], [5.55, 7.136, 22.668], [7.901, 6.2, 14.697], [4.34, 8.228, 15.53], [-0.095, 3.452, 16.982], [0.84, 6.77, 14.449], [5.795, 1.25, 15.175], [0.13, 7.278, 15.835], [8.312, 9.495, 14.553], [6.055, 1.175, 13.446], [7.031, 8.677, 15.58], [6.682, 7.336, 14.93], [5.968, 5.34, 11.477], [7.711, 0.935, 12.979], [8.512, 6.124, 11.593], [7.68, 8.639, 17.078], [4.565, 4.953, 14.672], [8.586, 9.397, 18.06], [0.827, 0.983, 16.59], [8.856, 0.409, 17.822]]}, "run_times": ["melt and quench of 2 cells with the learned potential PET-MAD, 64 runs (162 atoms): 2,275 to 5,627 s each on 4 vCPUs (AMD EPYC, Intel Xeon).", "r²SCAN relaxation, 128 runs (162 atoms): 109 to 960 s each on 16 vCPUs (AMD EPYC, Intel Xeon).", "HSE06 single point, 4 runs (162 atoms): 334 to 816 s each on 16 vCPUs (AMD EPYC, Intel Xeon)."]}